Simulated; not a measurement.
{"formula": "CaGa2SnO6", "space_group": "R-3", "property": "relaxed structure and formation energy", "method": {"name": "r²SCAN", "program": "dft", "known_error": "On oxides and halides in our tests, it missed measured formation enthalpies by 0.07 eV per atom and volumes by 1% on average. Its competing phases and elements may have used any of our builds. Put on one zero, their energies agreed within 0.13 meV per atom in nine of ten, but about one magnetic run in fifty ended in another state."}, "notes": ["A learned potential took the relaxation's first steps, and DFT finished it. No distortion of lower symmetry was looked for, except any that an order of spins or orbitals brings, so the crystal may be unstable against one.", "The values with spin–orbit coupling rest on a further run, with no atom moved. All the others leave it out.", "The hull is built from a list of measured and predicted phases of these elements, in the same method. Most of those were relaxed by a learned potential and then loosely by DFT, which in a few left the potential's cell as it was.", "Our list of phases has no other structure of this formula, so none was compared.", "The gap in r²SCAN is typically 20 to 30% too narrow, by our tests."], "structure": {"cell": {"a": 5.201, "c": 16.561}, "sites": [["Ca", "3a", 0, 0, 0], ["Ga", "6c", 0, 0, 0.1823], ["Sn", "3b", 0, 0, 0.5], ["O", "18f", 0.0028, 0.3192, 0.8967]], "relaxed_in": "r²SCAN", "before_relaxation": {"source": "a calculated one from the Open Quantum Materials Database", "space_group": "R-3", "cell": {"a": 5.223, "c": 16.161}, "sites": [["Ca", "3a", 0, 0, 0], ["Ga", "6c", 0, 0, 0.1851], ["Sn", "3b", 0, 0, 0.5], ["O", "18f", 0.0025, 0.3204, 0.8993]]}}, "values": {"formation_energy_eV_per_atom": -2.252, "energy_above_hull_meV_per_atom": 53, "cohesive_energy_eV_per_atom": 5.06, "band_gap_eV": 3.95, "gap_is_direct": false, "least_direct_gap_eV": 4.11, "density_g_per_cm3": 5.06, "volume_Å3_per_atom": 12.93, "magnetic_order": "none", "formation_energy_with_spin_orbit_eV_per_atom": -2.25, "band_gap_with_spin_orbit_eV": 3.95, "least_direct_gap_with_spin_orbit_eV": 4.11, "dimensions_of_bonding": 3, "is_polar": false, "nearest_neighbours_Å": {"Ga–O": 1.93, "Sn–O": 2.07, "Ca–O": 2.38}, "neighbours": {"Ca": "6 O at 2.38 Å", "Ga": "6 O (3 at 1.93 and 3 at 2.11 Å) [GaO₆ octahedron, angles 82 to 104°]", "Sn": "6 O at 2.07 Å [SnO₆ octahedron, angles 83 to 97°]", "O": "2 Ga at 1.93 and 2.11 Å, 1 Sn at 2.07 Å and 1 Ca at 2.38 Å"}, "shortest_distances_of_other_pairs_Å": {"Ga–Sn": 3.01, "Ca–Ga": 3.02, "Ga–Ga": 3.05}, "lowest_mixture_of_other_formulas": [{"formula": "Ca2Ga2Sn2O9", "space_group": "Pbcn", "share_of_atoms": 0.75, "formation_energy_eV_per_atom": -2.378, "structure_is_by_analogy": true}, {"formula": "Ga2O3", "space_group": "C2/m", "share_of_atoms": 0.25, "formation_energy_eV_per_atom": -2.087, "structure_is_from": "the Materials Project"}], "energy_above_that_mixture_meV_per_atom": 53}, "notes_on_the_results": {"notes": ["Through its 6 O, Ca shares faces with 2 Ga, and corners with 6 Ga and 6 Sn. Through its 6 O, Ga shares a face with 1 Ca, edges with 3 Ga and 3 Sn, and corners with 3 Ca. Through its 6 O, Sn shares edges with 6 Ga, and corners with 6 Ca.", "The formation energy is relative to fcc Ca, α-Ga, grey Sn and O₂ molecules.", "No moments survive from a start with parallel spins.", "The band gap is indirect, from a point near k = (0.22, 0.23, 0.09) to Γ. The least direct gap lies at Γ. Here k is in the reciprocal axes of the conventional cell."]}, "run_times": {"relaxation_and_ground_state": ["The learned potential PET-MAD, first guess at the structure, which DFT may not use (10 atoms): 12 s on 4 vCPUs (AMD EPYC).", "r²SCAN single point, 3 runs (10 atoms): from 7 s (4×4×4 k-mesh) to 14 s (320 k-points) on 4 vCPUs (AMD EPYC), summing to 31 s.", "r²SCAN relaxation (10 atoms, 81 k-points, 5 steps): 9 s on 4 vCPUs (AMD EPYC).", "r²SCAN single point with band energies, 4 runs (10 atoms, 81 k-points): from 8 s (bands at 15 k-points) to 12 s (bands at 90 k-points) on 4 vCPUs (AMD EPYC), summing to 39 s.", "r²SCAN+SOC single point with band energies (10 atoms, 4×4×4 k-mesh, bands at 11 k-points): 10 s on 16 vCPUs (AMD EPYC).", "Together these used 8.7 vCPU-minutes."]}}